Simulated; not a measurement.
{"formula": "Mn4FeRh5", "space_group": "P4/mmm", "property": "Bader charges", "method": {"name": "r²SCAN, with Bader's analysis of the density", "program": "our DFT code", "known_error": "In our tests on over 100 crystals, our DFT code's and VASP's mean charges of an element differed by 0.01 e in the median, and by about 0.3 e at most, in perchlorates, where our DFT code's match a calculation with all the electrons."}, "notes": ["Sites are numbered by element in the order of the structure's list, and are given only where an element's atoms differ by 0.05 e or more.", "A Bader charge is not an oxidation state: in a salt it's usually smaller, and in an alloy it also counts how the atoms share the space.", "Our own script averages the atoms' charges, and gives any maximum of the density on a bond between two like atoms of a non-metal or metalloid to those atoms.", "Electrons between the atoms, as in an electride, count as an atom's unless the density has a maximum there.", "The remaining notes are on the crystal's structure and ground state.", "r²SCAN puts the magnetic metals Cr, Fe and Co too low in energy beside many of their compounds, so one that has been made can seem unstable, most of all where that element is among its competing phases.", "r²SCAN can give a metal moments that are too large, or that the real one lacks, and can choose the wrong order.", "r²SCAN's large moments on Mn made several metals' volumes over 5% too large in our tests."], "caution": "The crystal's structure or ground state is in some doubt; see the notes after the results.", "values": {"mean_charges_e": {"Mn": 0.81, "Fe": 0.71, "Rh": -0.79}, "charges_of_unlike_sites_e": {"Rh1": -0.81, "Rh2": -0.75, "Rh3": -0.82}, "mean_basin_volumes_Å3": {"Mn": 10.4, "Fe": 10.2, "Rh": 17.2}}, "structure": {"cell": {"a": 3.021, "c": 15.129}, "sites": [["Mn", "2g", 0, 0, 0.2005], ["Mn", "2g", 0, 0, 0.4], ["Fe", "1a", 0, 0, 0], ["Rh", "1d", 0.5, 0.5, 0.5], ["Rh", "2h", 0.5, 0.5, 0.0961], ["Rh", "2h", 0.5, 0.5, 0.3005]], "relaxed_in": "r²SCAN", "starting_structure": "a guess, made by putting other elements into another crystal's structure, and relaxing or resizing it with learned potentials"}, "ground_state": {"method": "r²SCAN", "program": "our DFT code", "energy_above_hull_meV_per_atom": 6, "magnetic_order": "ferromagnetic"}, "notes_on_the_results": {"notes": ["The remaining notes are on the crystal's structure and ground state.", "The ground state leaves out spin–orbit coupling, which is strong on Rh, and can change or remove the moments, and with them the order and any gap."]}, "run_times": {"this_property": ["Our DFT code, r²SCAN single point with Bader charges (10 atoms, 676 k-points, spin-polarised): 37 s on 16 vCPUs (Intel Xeon)."]}}